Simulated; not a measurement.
{"formula": "Mg14AlSi", "space_group": "P-6m2", "property": "plasma frequency and Fermi velocity", "method": {"name": "r²SCAN", "program": "The DFT code and BoltzTraP2 26.3.1", "known_error": "In our tests on 28 metals, its plasma frequencies missed the measured ones by 13% in the median and were mostly too high, most of all in the magnets Fe and FeSn, at 1.7 and 2.6 times the measured."}, "notes": ["BoltzTraP2 interpolated the bands from 2366 irreducible k-points. The sums over the Fermi surface are at 300 K, without spin–orbit coupling. The plasma frequency is Drude's, unscreened. All electrons are taken to have one mean free path λ, which isn't calculated. Correlations that make electrons heavier are left out."], "caution": "The crystal's structure or ground state is in some doubt; see the notes after the results.", "values": {"plasma_frequency_eV": 5.25, "rms_fermi_velocity_1e5_m_per_s": 7.48, "resistivity_times_mean_free_path_1e-16_ohm_m2": 14.1, "lowest_plasma_frequency_eV": 5.11, "highest_plasma_frequency_eV": 5.52, "resistivity_times_mean_free_path_along_best_axis_1e-16_ohm_m2": 13.0, "resistivity_times_mean_free_path_along_worst_axis_1e-16_ohm_m2": 14.7}, "structure": {"cell": {"a": 6.234, "c": 10.114}, "sites": [["Mg", "2g", 0, 0, 0.2491], ["Mg", "3j", 0.8329, 0.1671, 0], ["Mg", "3k", 0.8347, 0.1653, 0.5], ["Mg", "6n", 0.4972, 0.5028, 0.2533], ["Al", "1c", "1/3", "2/3", 0], ["Si", "1d", "1/3", "2/3", 0.5]], "relaxed_in": "r²SCAN", "starting_structure": "a calculated one from the Alexandria database"}, "ground_state": {"method": "r²SCAN", "program": "dft", "energy_above_hull_meV_per_atom": 76, "magnetic_order": "none"}, "notes_on_the_results": {"notes": ["The plasma frequency is 5.11 eV in the ab plane and 5.52 along c, with a root mean square of 5.25. On their own k-mesh, these sums have 0.40 states per eV and atom at the Fermi level.", "The resistivity times λ is 14.7 × 10⁻¹⁶ Ω m² in the ab plane and 13.0 along c, with a harmonic mean of 14.1.", "The remaining notes are on the crystal's structure and ground state.", "Learned potentials relaxed some other structures of this formula and put them higher, and DFT didn't calculate them, so one may still be lower."]}, "run_times": {"this_property": ["r²SCAN single point with band energies, 12 runs (16 atoms, 196 k-points): from 12 s (bands at 64 k-points) to 1.9 min (bands at 1,183 k-points) on 16 vCPUs, summing to 12 min.", "BoltzTraP2, band interpolation and Boltzmann transport, 6 runs (16 atoms): from 6 s (9 bands, 30 irreducible k-points) to 52 s (11 bands, 2,366 irreducible k-points) on 4 vCPUs (Intel Xeon), summing to 1.7 min.", "Together these used 3.2 vCPU-hours."]}}